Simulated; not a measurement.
{"formula": "ZrIrPdAl", "space_group": "F-43m", "property": "Bader charges", "method": {"name": "r²SCAN, with Bader's analysis of the density", "program": "our DFT code", "known_error": "In our tests on over 100 crystals, our DFT code's and VASP's mean charges of an element differed by 0.01 e in the median, and by about 0.3 e at most, in perchlorates, where our DFT code's match a calculation with all the electrons."}, "notes": ["A Bader charge is not an oxidation state: in a salt it's usually smaller, and in an alloy it also counts how the atoms share the space.", "Our own script averages the atoms' charges, and gives any maximum of the density on a bond between two like atoms of a non-metal or metalloid to those atoms.", "Electrons between the atoms, as in an electride, count as an atom's unless the density has a maximum there.", "The values leave out spin–orbit coupling."], "values": {"mean_charges_e": {"Zr": 1.77, "Ir": -2.32, "Pd": -1.07, "Al": 1.62}, "mean_basin_volumes_Å3": {"Zr": 12.1, "Ir": 25.7, "Pd": 19.2, "Al": 7.8}}, "structure": {"cell": {"a": 6.375}, "sites": [["Zr", "4a", 0, 0, 0], ["Ir", "4c", 0.25, 0.25, 0.25], ["Pd", "4d", 0.75, 0.75, 0.75], ["Al", "4b", 0.5, 0.5, 0.5]], "relaxed_in": "r²SCAN", "starting_structure": "a calculated one from the Alexandria database"}, "ground_state": {"method": "r²SCAN", "program": "our DFT code", "energy_above_hull_meV_per_atom": 63, "magnetic_order": "none"}, "run_times": {"this_property": ["Our DFT code, r²SCAN single point with Bader charges (4 atoms, 15×15×15 k-mesh): 13 s on 4 vCPUs (AMD EPYC)."]}}